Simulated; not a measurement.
{"formula": "FeSbO2F2", "space_group": "C2/c", "property": "relaxed structure and formation energy", "method": {"name": "r²SCAN+U (U = 2.5 eV on Fe)", "program": "dft", "known_error": "On oxides and halides with a U in our tests, it missed measured formation enthalpies by 0.03 eV per atom and volumes by 1% on average. Its competing phases and elements may have used any of our builds. Put on one zero, their energies agreed within 0.13 meV per atom in nine of ten, but about one magnetic run in fifty ended in another state."}, "notes": ["A learned potential took the relaxation's first steps, and DFT finished it. No distortion of lower symmetry was looked for, except any that an order of spins or orbitals brings, so the crystal may be unstable against one.", "The values with spin–orbit coupling rest on a further run, with no atom moved and the spins started along c. All the others leave it out.", "The hull is built from a list of measured and predicted phases of these elements, in the same method. Most of those were relaxed by a learned potential and then loosely by DFT, which in a few left the potential's cell as it was.", "The energies of the metals with a U, and of O₂, F₂ and Cl₂, each have a shift that is fitted to measured formation enthalpies.", "In our tests on fluorides of Cr and Co, the method favoured the metal's higher valence by about 0.2 eV per metal atom, which bears on the energy above the hull.", "Our list of phases has no other structure of this formula, so none was compared.", "Its gap is called direct or indirect in the zone of the magnetic cell, which is twice as large as the crystal's primitive cell and folds its bands.", "In our tests on oxides, the gap in r²SCAN with a U missed measured ones by 0.5 eV on average, and was about as often too wide as too narrow.", "r²SCAN+U can choose the wrong magnetic order, or give one to a crystal that really has none."], "structure": {"cell": {"a": 11.918, "b": 4.987, "c": 5.514, "beta": 103.85}, "sites": [["Fe", "4c", 0.25, 0.25, 0], ["Sb", "4e", 0, 0.1835, 0.25], ["O", "8f", 0.0979, 0.0886, 0.9706], ["F", "8f", 0.1975, 0.4507, 0.6809]], "relaxed_in": "r²SCAN+U (U = 2.5 eV on Fe)", "before_relaxation": {"source": "a measured one from the Crystallography Open Database", "space_group": "C2/c", "cell": {"a": 11.913, "b": 4.961, "c": 5.5, "beta": 103.9}, "sites": [["Fe", "4c", 0.25, 0.25, 0], ["Sb", "4e", 0, 0.185, 0.25], ["O", "8f", 0.0979, 0.0879, 0.9675], ["F", "8f", 0.1964, 0.4526, 0.6829]]}}, "values": {"formation_energy_eV_per_atom": -2.075, "energy_above_hull_meV_per_atom": 0, "band_gap_eV": 1.59, "gap_is_direct": false, "least_direct_gap_eV": 1.62, "density_g_per_cm3": 5.17, "volume_Å3_per_atom": 13.26, "magnetic_order": "antiferromagnetic", "kind_of_order_is_decided_in_this_method": true, "net_moment_μB_per_formula_unit": 0.0, "formation_energy_with_spin_orbit_eV_per_atom": -2.069, "band_gap_with_spin_orbit_eV": 1.58, "dimensions_of_bonding": 3, "is_polar": false, "nearest_neighbours_Å": {"Fe–O": 1.95, "Fe–F": 1.98, "Sb–O": 2.0}, "neighbours": {"Fe": "2 O at 1.95 Å and 4 F (2 at 1.98 and 2 at 1.99 Å) [FeO₂F₄ octahedron]", "Sb": "4 O (2 at 2.00 and 2 at 2.20 Å) [SbO₄, all to one side, with angles of 76, 87, 95 and 155°]", "O": "1 Fe at 1.95 Å and 2 Sb at 2.00 and 2.20 Å", "F": "2 Fe at 1.98 and 1.99 Å (139° apart)"}, "shortest_distances_of_other_pairs_Å": {"Sb–Sb": 3.31, "Fe–Sb": 3.59, "Fe–Fe": 3.72}, "lowest_mixture_of_other_formulas": [{"formula": "FeF2", "space_group": "P4_2/mnm", "share_of_atoms": 0.375, "formation_energy_eV_per_atom": -2.537, "structure_is_from": "the Materials Project"}, {"formula": "FeSb2O6", "space_group": "P4_2/mnm", "share_of_atoms": 0.375, "formation_energy_eV_per_atom": -1.679, "structure_is_from": "the Materials Project"}, {"formula": "SbOF", "space_group": "Pnma", "share_of_atoms": 0.25, "formation_energy_eV_per_atom": -1.965, "structure_is_from": "the Materials Project"}], "energy_above_that_mixture_meV_per_atom": -3}, "measured": ["Measured at 293 K: a = 11.913 Å, b = 4.961 Å, c = 5.500 Å and β = 103.90° (Ali et al., Inorganic Chemistry, 2017; COD 4345788). The relaxed volume is 0.8% larger. In the measured cell, the relaxed fractional coordinates put every atom within 0.03 Å of its measured place.", "Measured: volume 13.15 Å³/atom (293 K, diffraction)."], "notes_on_the_results": {"notes": ["Through its 2 O and 4 F, Fe shares corners with 4 Fe (Fe–F–Fe 139°) and 4 Sb. Through its 4 O, Sb shares edges with 2 Sb, and corners with 4 Fe.", "The formation energy is relative to Fe's fitted energy, rhombohedral Sb, O₂'s fitted energy and F₂'s fitted energy.", "The relaxed crystal is itself among the listed phases, and the Materials Project or the COD lists a sample in its space group.", "Occupations of the d shells' natural orbitals, out of 1 for each spin, with U = 2.5 eV on Fe: Fe, majority 1.00, 0.99 × 4 and minority 0.25, 0.17, 0.12, 0.09, 0.06."]}, "run_times": {"relaxation_and_ground_state": ["r²SCAN+U single point, 12 runs: from 8 s (12 atoms, 60 k-points, light settings) to 21 s (24 atoms, 30 k-points, spin-polarised, light settings) on 4 vCPUs (AMD EPYC), summing to 2.7 min.", "r²SCAN+U single point, 5 runs (spin-polarised): from 6 s (24 atoms, 32 k-points, light settings) to 20 s (24 atoms, 140 k-points) on 16 vCPUs (AMD EPYC), summing to 57 s.", "r²SCAN+U relaxation, 2 runs (spin-polarised): 8 s (12 atoms, 60 k-points, 7 steps) and 9 s (24 atoms, 32 k-points, 6 steps) on 16 vCPUs.", "r²SCAN+U single point with band energies, 3 runs (24 atoms, spin-polarised): from 11 s (24 k-points, bands at 14 k-points) to 41 s (140 k-points, bands at 94 k-points) on 16 vCPUs (AMD EPYC), summing to 74 s.", "r²SCAN+U+SOC single point with band energies (24 atoms, 24 k-points, bands at 14 k-points): 1.8 min on 16 vCPUs (AMD EPYC).", "Together these used 79 vCPU-minutes."]}}